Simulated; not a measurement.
{"formula": "Sr2La2CuTi3O12", "space_group": "P4/mmm", "property": "magnetic ground state among collinear orders", "method": {"name": "r²SCAN+U (U = 3 eV on Cu and 1.4 eV on Ti)", "program": "dft", "known_error": "It can choose the wrong order, or give one to a crystal that really has none, and on three antiferromagnets of divalent Cu in our tests, r²SCAN with a U made the strongest coupling 1.3 to 1.9 times the measured one. Its competing phases and elements may have used any of our builds. Put on one zero, their energies agreed within 0.13 meV per atom in nine of ten, but about one magnetic run in fifty ended in another state."}, "notes": ["The moments are spins alone, and a site's is that within a sphere whose radius is about 0.4 of its atom's shortest bond.", "In our tests on ten oxides and oxychlorides of divalent Cu, the gap in r²SCAN with a U missed measured ones by 0.4 eV on average, and was from 1.0 too narrow to 0.4 too wide."], "caution": "Some of these results are doubtful; see the notes after them.", "structure": {"cell": {"a": 3.858, "c": 17.041}, "sites": [["Sr", "2g", 0, 0, 0.099], ["La", "2g", 0, 0, 0.3737], ["Cu", "1c", 0.5, 0.5, 0], ["Ti", "1d", 0.5, 0.5, 0.5], ["Ti", "2h", 0.5, 0.5, 0.2528], ["O", "2e", 0, 0.5, 0.5], ["O", "2f", 0, 0.5, 0], ["O", "2h", 0.5, 0.5, 0.15], ["O", "2h", 0.5, 0.5, 0.3869], ["O", "4i", 0, 0.5, 0.2766]], "relaxed_in": "r²SCAN+U (U = 3 eV on Cu and 1.4 eV on Ti)", "starting_structure": "a calculated one from the Open Quantum Materials Database"}, "values": {"magnetic_order": "antiferromagnetic", "kind_of_order_is_decided_in_this_method": true, "net_moment_μB_per_formula_unit": 0.0, "site_moments_μB": {"Cu": [0.59, -0.59]}, "list_of_orders": [{"order": "the ground state's order (spins opposed in all of the Cu–Cu pairs at 3.86 Å and all at 17.00 Å)", "energy_meV_per_magnetic_atom": -175}, {"order": "spins opposed in all of the Cu–Cu pairs at 3.86 Å and none at 17.00 Å", "energy_meV_per_magnetic_atom": -175}, {"order": "spins opposed in half of the Cu–Cu pairs at 3.86 Å and all at 17.00 Å", "energy_meV_per_magnetic_atom": -80}, {"order": "spins opposed in half of the Cu–Cu pairs at 3.86 Å and none at 17.00 Å", "energy_meV_per_magnetic_atom": -74}, {"order": "parallel spins", "energy_meV_per_magnetic_atom": 0}]}, "ground_state": {"method": "r²SCAN+U", "program": "dft", "energy_above_hull_meV_per_atom": 36}, "notes_on_the_results": {"notes": ["By their coarse meshes of k-points, the list's energies can be several meV off.", "Spins are opposed in all of the Cu–Cu pairs at 3.86 Å and in none at 5.46 Å. The spins form alternating (111) layers, 2.7 Å apart. The pairs that O bridges at over 140° are Cu–O–Cu at 3.86 Å (180°), all opposed.", "This is the lowest state found from 13 collinear starts. The list's distances and energies, per Cu, are from rougher runs with fewer k-points, on the structure relaxed from parallel spins. With the two compared states relaxed and with the full k-points, this state lies 181 meV per Cu below parallel spins. The list leaves out further states, from 0.0 up. In the list, the state at 0 is a metal.", "The electrons with a U may settle in several states, and this is the lowest that a search found in this cell."]}}